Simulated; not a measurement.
{"formula": "HfS2", "space_group": "P-3m1", "property": "a dopant's or impurity's charge states, levels and formation energy", "of": {"defect": "interstitial N"}, "series": ["Guests between the atoms in HfS2 (P-3m1)", "N between the atoms in different crystals"], "results": {"r²SCAN+rVV10": {"method": {"name": "r²SCAN+rVV10 supercell at one k-point, searched from several starting structures in PBEsol, corrected for its size, and set against HSE06's band edges, with the energies of the states that are stable or nearly so from a larger supercell of 108 atoms at four k-points", "program": "VASP 6.6.1 for the supercells and the alignment of the band edges, and our DFT code for the host's permittivities, gap in HSE06 and competing phases, with our own scripts for the search, the relaxations and the size correction", "known_error": "As it's run here, against 10 measured levels of interstitials (all in Si or Ge), this method was 0.08 eV off on average, or 7% of the gap (18% at worst), where guessing mid-gap is 27% off. Any that it didn't find in the gap (2) count as at its edge. That passed our mark. The tests of the method as it's run here weren't blind: the calculation, and our rules for which values count, were refined after results on those cases had been seen, though nothing was fitted to them. Formation energies were checked only for 8 interstitial 3d metals in Si, and were 0.43 eV (16%) from measured ones on average, and mostly too low.", "formation_energies": "They are VASP's, all raised by 0.16 eV, which is our DFT code's difference from it on single points at a charge of −1, each with its own elements. That is because VASP's PAW files here are lighter."}, "values": {"host_band_gap_in_HSE06_eV": 1.85, "stable_charges": [1, 0, -1], "transition_levels": [{"charges": "+1/0", "above_valence_band_eV": 0.21, "below_conduction_band_eV": 1.64}, {"charges": "0/-1", "above_valence_band_eV": 0.38, "below_conduction_band_eV": 1.47}], "formation_energy_with_fermi_level_at_valence_band_top_eV": {"+1": 2.58, "0": 2.79, "-1": 3.17}, "formation_energy_with_fermi_level_in_mid_gap_eV": 2.25, "growth_for_these_energies": {"favours_the_defect": "most", "chemical_potentials_from_elements_at_0_K_eV": {"N": -1.03}, "in_equilibrium_with": ["N₂ gas at 1000 K and 1 bar"]}, "unpaired_electrons": {"+1": 0, "0": 1, "-1": 0}}, "bader_charges": {"method": "Bader's partition of r²SCAN+rVV10's density in our DFT code, on VASP's structures and spins, in units of e. They are usually much smaller than formal charges.", "by_the_cell's_charge": {"+1": {"guest": -1.58, "nearest_neighbours": [{"element": "S", "count": 1, "mean_charge": 0.6, "in_the_perfect_crystal": -1.12}]}, "0": {"guest": -1.57, "nearest_neighbours": [{"element": "S", "count": 1, "mean_charge": 0.37, "in_the_perfect_crystal": -1.12}]}, "−1": {"guest": -1.57, "nearest_neighbours": [{"element": "Hf", "count": 1, "mean_charge": 2.27, "in_the_perfect_crystal": 2.25}, {"element": "S", "count": 1, "mean_charge": 0.01, "in_the_perfect_crystal": -1.12}]}}}, "second_code": {"method": "Our DFT code repeated the stable states in r²SCAN+rVV10 as single points on VASP's structures and spins, with its own PAW files and its own energies of the elements. It then searched each for a lower electronic state, with the spin free and the atoms held. The structures, the band edges, any change in a larger supercell and any hydrogen-like estimate are taken from the first calculation, so those aren't checked.", "levels_above_valence_band": {"(+1/0)": {"VASP_eV": 0.21, "dft_eV": 0.24, "difference_as_percent_of_the_gap": 1.4}, "(0/−1)": {"VASP_eV": 0.38, "dft_eV": 0.36, "difference_as_percent_of_the_gap": -1.3}}, "formation_energy_from_the_elements_in_mid_gap": {"dft_eV": 1.22, "difference_as_percent": 15.5}, "search_by_charge": {"+1": "It found no state more than 0.05 eV lower.", "0": "It found no state more than 0.05 eV lower.", "−1": "It found no state more than 0.05 eV lower."}}, "g0w0": {"method": "Our DFT code ran G₀W₀ from r²SCAN, without spin–orbit coupling, on the host's own cell, with a k-mesh of 5×5×3, and on the defect's closed shells, with the supercell's 54 sites and one k-point. A closed shell's quasiparticle gives the level with the atoms held, and our own code corrects that for the cell's size, taking its charge as a point. VASP's energy of the relaxation that follows is added where an electron leaves, and subtracted where one arrives. A level that takes several electrons at once is the mean of its steps. These levels weren't converged in the cell's size or checked against measurements, and a d or f level can depend strongly on the functional from which G₀W₀ starts.", "host's_gap_eV": 2.15, "levels": {"(+1/0)": {"r²SCAN+rVV10's_level_as_percent_of_HSE06's_gap": 11, "G₀W₀'s_level_above_its_valence_band_eV": 0.39, "as_percent_of_its_gap": 18, "steps": [{"from_charge": 1, "to_charge": 0, "G₀W₀'s_level_with_the_atoms_held_eV": 1.28, "r²SCAN+rVV10's_relaxation_energy_eV": 0.72, "change_in_a_larger_supercell_eV": -0.18}]}, "(0/−1)": {"r²SCAN+rVV10's_level_as_percent_of_HSE06's_gap": 21, "G₀W₀'s_level_above_its_valence_band_eV": 0.28, "as_percent_of_its_gap": 13, "steps": [{"from_charge": -1, "to_charge": 0, "G₀W₀'s_level_with_the_atoms_held_eV": 0.04, "r²SCAN+rVV10's_relaxation_energy_eV": 0.3, "change_in_a_larger_supercell_eV": -0.07}]}}}}, "HSE06": {"method": {"name": "HSE06 supercell at one k-point, with the atoms relaxed from where r²SCAN+rVV10 left them after a search in PBEsol, and corrected for its size, with r²SCAN+rVV10's changes of energy in a larger supercell of 108 atoms at four k-points", "program": "Our DFT code, after the semilocal runs in VASP 6.6.1, with our own scripts for the search, the relaxations and the size correction", "known_error": "As it's run here, against 9 measured levels of interstitials (all in Si or Ge), this method was 0.13 eV off on average, or 12% of the gap (28% at worst), where guessing mid-gap is 26% off. Any that it didn't find in the gap (2) count as at its edge. That missed our pass mark, since it lacked over a fifth of the levels. It gave no value for 1 more. The tests of the method as it's run here weren't blind: the calculation, and our rules for which values count, were refined after results on those cases had been seen, though nothing was fitted to them."}, "values": {"host_band_gap_eV": 1.86, "stable_charges": [1, 0, -1], "transition_levels": [{"charges": "+1/0", "above_valence_band_eV": 0.21, "below_conduction_band_eV": 1.65}, {"charges": "0/-1", "above_valence_band_eV": 0.35, "below_conduction_band_eV": 1.52}]}}, "DD-RSH-CAM": {"method": {"name": "DD-RSH-CAM supercell at one k-point, with the atoms relaxed from where r²SCAN+rVV10 left them after a search in PBEsol, and corrected for its size, with r²SCAN+rVV10's changes of energy in a larger supercell of 108 atoms at four k-points", "program": "Our DFT code, after the semilocal runs in VASP 6.6.1, with our own scripts for the search, the relaxations and the size correction", "known_error": "As it's run here, against 9 measured levels of interstitials (all in Si or Ge), this method was 0.23 eV off on average, or 20% of the gap (54% at worst), and mostly too high, where guessing mid-gap is 26% off. Any that it didn't find in the gap (2) count as at its edge. That missed our pass mark, since it lacked over a fifth of the levels. It gave no value for 1 more. The tests of the method as it's run here weren't blind: the calculation, and our rules for which values count, were refined after results on those cases had been seen, though nothing was fitted to them."}, "values": {"host_band_gap_eV": 2.07, "stable_charges": [1, 0, -1], "transition_levels": [{"charges": "+1/0", "above_valence_band_eV": 0.32, "below_conduction_band_eV": 1.74}, {"charges": "0/-1", "above_valence_band_eV": 0.49, "below_conduction_band_eV": 1.57}]}}}, "formation_energy_from_the_elements_in_mid_gap": {"about": "The guest comes from its element at 0 K, and any atom that it replaces returns to its own, so no compound limits their chemical potentials. The Fermi level is in the middle of HSE06's gap, and each method has its own lowest charge there. The elements have r²SCAN's structures and magnetic orders in each method, but for weak moments and moves worth under 0.05 eV, and any change that r²SCAN found in a larger supercell is added in each. Unless it's noted otherwise, the r²SCAN and rev-vdW-DF2 values are VASP's, shifted by our DFT code's difference from it on single points in r²SCAN. The HSE06 value comes from the same code and supercells as its levels, with no dispersion forces. The rev-vdW-DF2 value comes from single points in VASP on r²SCAN's structures and spins, at each charge within 0.5 eV of the lowest in r²SCAN. HSE06's and rev-vdW-DF2's formation energies haven't been checked against measurements.", "r²SCAN+rVV10": {"program": "VASP, shifted towards our DFT code", "charge": -1, "energy_eV": 1.22}, "HSE06": {"program": "our DFT code", "charge": -1, "energy_eV": 1.57, "by_charge_with_fermi_level_at_valence_band_top_eV": {"+1": 1.94, "0": 2.15, "−1": 2.5}}, "rev-vdW-DF2": {"program": "VASP, shifted towards our DFT code", "charge": -1, "energy_eV": 1.02}, "agreement": {"on_the_sign": "they agree", "spread_eV": 0.55, "spread_as_percent_of_the_mean_size": 43}}, "explaining_quantities": {"about": "These are for the first supercell, and the charges that came out stable, except those whose energy is only an estimate. Each functional relaxes from the last one's structure, and stops once it's predicted to gain under 8 meV more (16 in r²SCAN, after its first step), so distances may be a few hundredths of an Å off its own minimum, or still the last one's. One k-point can split bonds that should be equal, by as much as 6% for a soft centre in a narrow gap, and so a splitting of that size doesn't show a real distortion. A guest's move off its site may be false too. Orbitals are Kohn–Sham ones at the supercell's one k-point, which misses the band edges, and count from that functional's own valence-band top with no correction for the cell's charge, so they aren't transition levels. The nearest atoms needn't all be bonded.", "host_band_edges_on_r²SCAN+rVV10's_structure_with_the_mean_potentials_aligned": {"r²SCAN+rVV10": {"valence_band_top_eV": 0.0, "conduction_band_bottom_eV": 1.35}, "HSE06": {"valence_band_top_eV": -0.3, "conduction_band_bottom_eV": 1.56}}, "host_static_permittivity_in_r²SCAN_principal_values": [5.4, 35.5, 35.5], "r²SCAN+rVV10": {"moments_and_shares": "within VASP's atomic spheres", "by_charge": {"+1": {"nearest_atoms_Å": {"S": [1.64], "Hf": [2.2, 2.24, 2.36]}, "largest_move_of_a_host_atom_Å": 1.16, "the_cell's_moment_μB": 0, "highest_filled_orbital": {"eV": -0.15, "percent_on_the_guest": 3}, "lowest_empty_orbital": {"eV": 0.6, "percent_on_the_guest": 12}}, "0": {"nearest_atoms_Å": {"S": [1.67], "Hf": [2.16, 2.2, 2.25]}, "largest_move_of_a_host_atom_Å": 0.97, "the_cell's_moment_μB": 1, "moment_on_the_guest_μB": 0.14, "highest_filled_orbital": {"eV": -0.12, "percent_on_the_guest": 5}, "lowest_empty_orbital": {"eV": 0.95, "percent_on_the_guest": 15}}, "-1": {"nearest_atoms_Å": {"S": [1.69], "Hf": [2.01, 2.21, 2.21]}, "largest_move_of_a_host_atom_Å": 0.86, "the_cell's_moment_μB": 0, "highest_filled_orbital": {"eV": 0.07, "percent_on_the_guest": 10}, "lowest_empty_orbital": {"eV": 1.5, "percent_on_the_guest": 0}}}}, "HSE06": {"moments_and_shares": "Hirshfeld's and Voronoi's, in our DFT code", "by_charge": {"+1": {"nearest_atoms_Å": {"S": [1.62], "Hf": [2.22, 2.23, 2.41]}, "largest_move_of_a_host_atom_Å": 1.19, "the_cell's_moment_μB": 0, "highest_filled_orbital": {"eV": -0.15, "percent_on_the_guest": 3}, "lowest_empty_orbital": {"eV": 1.38, "percent_on_the_guest": 12}}, "0": {"nearest_atoms_Å": {"S": [1.65], "Hf": [2.17, 2.21, 2.24]}, "largest_move_of_a_host_atom_Å": 0.95, "the_cell's_moment_μB": 1, "moment_on_the_guest_μB": 0.18, "highest_filled_orbital": {"eV": -0.15, "percent_on_the_guest": 2}, "lowest_empty_orbital": {"eV": 1.56, "percent_on_the_guest": 16}}, "-1": {"nearest_atoms_Å": {"S": [1.69], "Hf": [2.01, 2.2, 2.21]}, "largest_move_of_a_host_atom_Å": 0.86, "the_cell's_moment_μB": 0, "highest_filled_orbital": {"eV": 0.04, "percent_on_the_guest": 7}, "lowest_empty_orbital": {"eV": 2.02, "percent_on_the_guest": 0}}}}, "DD-RSH-CAM": {"moments_and_shares": "Hirshfeld's and Voronoi's, in our DFT code", "by_charge": {"+1": {"nearest_atoms_Å": {"S": [1.6], "Hf": [2.22, 2.22, 2.41]}, "largest_move_of_a_host_atom_Å": 1.19, "the_cell's_moment_μB": 0, "highest_filled_orbital": {"eV": -0.15, "percent_on_the_guest": 3}, "lowest_empty_orbital": {"eV": 1.66, "percent_on_the_guest": 11}}, "0": {"nearest_atoms_Å": {"S": [1.64], "Hf": [2.17, 2.21, 2.23]}, "largest_move_of_a_host_atom_Å": 0.93, "the_cell's_moment_μB": 1, "moment_on_the_guest_μB": 0.2, "highest_filled_orbital": {"eV": -0.16, "percent_on_the_guest": 2}, "lowest_empty_orbital": {"eV": 1.85, "percent_on_the_guest": 15}}, "-1": {"nearest_atoms_Å": {"S": [1.68], "Hf": [2.01, 2.2, 2.2]}, "largest_move_of_a_host_atom_Å": 0.86, "the_cell's_moment_μB": 0, "highest_filled_orbital": {"eV": 0.03, "percent_on_the_guest": 7}, "lowest_empty_orbital": {"eV": 2.23, "percent_on_the_guest": 0}}}}}, "structure": {"host": {"relaxed_in": "r²SCAN+rVV10", "relaxed_by": "our DFT code", "cell": {"a": 3.63, "c": 5.88}, "sites": [["Hf", "1a", 0, 0, 0], ["S", "2d", "1/3", "2/3", 0.2446]], "starting_structure": "a calculated one from the Materials Project"}, "defect_in_r²SCAN+rVV10": {"supercell_vectors_Å": [[10.891, 0.0, 0.0], [5.446, 9.432, 0.0], [0.0, 0.0, 11.76]], "the_16_nearest_atoms_from_the_guest_by_charge_Å": {"+1": [["S", -0.48, -0.51, -1.48], ["Hf", -0.05, 1.93, 1.05], ["Hf", -1.82, -1.12, 0.69], ["Hf", 1.78, -1.16, 1.02], ["S", -1.92, 0.86, 2.37], ["S", 1.78, 0.91, 2.45], ["S", -0.12, -2.2, 2.31], ["S", 1.73, 2.97, -0.45], ["S", -1.84, 2.96, -0.47], ["S", 3.53, -0.14, -0.48], ["S", 1.74, -3.23, -0.49], ["S", -1.62, 0.72, -3.35], ["S", -3.77, -0.08, -0.54], ["S", -1.87, -3.36, -0.52], ["S", 1.92, 0.75, -3.49], ["Hf", 3.58, 1.97, 0.94]], "0": [["S", -0.55, -0.5, -1.49], ["Hf", -0.13, 1.95, 0.93], ["Hf", 1.67, -1.14, 0.89], ["Hf", -1.86, -1.11, 0.59], ["S", 1.73, 0.95, 2.33], ["S", -2.02, 0.88, 2.22], ["S", -0.2, -2.24, 2.2], ["S", 1.63, 2.98, -0.6], ["S", 3.43, -0.13, -0.63], ["S", -1.91, 2.97, -0.62], ["S", 1.65, -3.21, -0.63], ["S", -3.83, -0.09, -0.69], ["S", -1.98, -3.35, -0.68], ["Hf", 3.49, 1.98, 0.78], ["S", 1.72, 0.83, -3.73], ["S", -1.92, 0.84, -3.76]], "-1": [["S", -0.91, -0.53, 1.32], ["Hf", 1.47, 0.85, -1.07], ["Hf", -0.3, -2.12, -0.56], ["Hf", -1.98, 0.8, -0.56], ["S", 1.51, -1.34, -2.3], ["S", -0.4, 1.99, -2.3], ["S", -2.13, -1.23, -2.09], ["S", 3.26, -0.14, 0.55], ["S", 1.5, 2.89, 0.55], ["S", -2.09, 2.98, 0.71], ["S", 1.53, -3.3, 0.71], ["Hf", 3.32, -2.25, -0.79], ["Hf", -0.3, 4.01, -0.79], ["S", -4.07, -0.19, 0.7], ["S", -2.2, -3.43, 0.69], ["S", -0.4, 1.85, 3.73]]}}}, "notes": {"on all the methods": ["Charges from +1 to −3 were calculated, in a supercell of 54 atoms whose images lie 10.9 Å apart. There, at one mean-value k-point, away from Γ, VASP relaxed 64 defect structures with PBEsol, and then, with r²SCAN+rVV10, the best at each charge that the defect held. A relaxation stops, often at its first step in the second functional, once it is predicted to gain under 4 meV more in the first or 8 meV in the second (16 after its first step), and that gain is counted. One that runs out of steps may have up to 50 meV left. The size correction (after Kumagai and Oba) uses a static permittivity of 5 to 36 by axis. Of the structures in PBEsol, 36 began from random places, at charges of +1, 0 and −1, and one of these came to no usable end. Where PBEsol left other forms near the best there, the lowest few were relaxed in r²SCAN+rVV10 too. Last, four in PBEsol began from the best structure of a nearby charge. That stage found no clearly lower state that is counted. Since the first supercell's size can decide between close structures, one more of them, at a charge of +1, was relaxed in r²SCAN+rVV10 in a larger one too. No clearly lower state came of that.", "Only its likeliest places and some random ones were calculated, so a lower one may have been missed.", "A guest that takes a host atom's site, and leaves that atom between the others, can count as this defect too, but the search often misses such forms. The values aren't compared with those of the two as separate defects, which may cost less.", "Only the nearest neighbours are listed, so longer bonds may be left out.", "Every value leaves out spin–orbit coupling, which in r²SCAN+rVV10 hardly changes the host's gap.", "The host was relaxed with its symmetry kept. On a coarser k-mesh that both codes took, VASP's gap with the supercell's PAW files differs from our DFT code's in HSE06 by −0.019 eV (−1.0%), and in DD-RSH-CAM by −0.070 eV (−3.4%). The conduction-band bottom is set by our DFT code's gap, so depths below it from VASP's cells would change by as much against VASP's own.", "DD-RSH-CAM's share of exact exchange comes from the electronic permittivity in r²SCAN, and wasn't made self-consistent. Fitted to the screening in the random-phase approximation on r²SCAN's bands, its inverse range is 1.31 Å⁻¹.", "The search can still miss a lower structure. In 91 settled defects of a random sample, twelve further random starting structures at each charge that they held lowered the least energy at some Fermi level by over 0.1 eV in 11, in r²SCAN's first supercell. The median of those falls was 0.4 eV (17% of the gap), and the largest 1.9 eV. Counting unstable charges too, 27 of 424 states fell by over 0.1 eV. This record's values include no such further random structures.", "To scale any error here, 0.1 eV is 5.4% of this crystal's gap in HSE06. The tests and other runs of ours that the methods' notes cite mostly used earlier builds of the programs."], "on r²SCAN+rVV10": ["Aligned by the mean electrostatic potential, HSE06's valence-band top lies 0.30 eV below r²SCAN+rVV10's, and its conduction-band bottom 0.20 eV above r²SCAN+rVV10's, whose gap is 1.35 eV with the supercell's settings. Unless it is said below, a deep level stays put while those edges move, so its depth changes by that edge's shift.", "With r²SCAN+rVV10, VASP also relaxed the states that are stable or nearly so in a larger supercell, of 108 atoms whose images lie 13.9 Å apart, and corrected them likewise. That changed their energies by +0.19 eV at +1, +0.02 eV at 0, +0.12 eV at 0 with the hole trapped and −0.05 eV at −1. In that cell they and the perfect crystal were last relaxed with four k-points in place of one, which by itself changed their energies by up to 0.02 eV, except that a state with a trapped or a widely spread carrier kept one, and takes that change from a state without it. The results include those changes, while the structures and the relaxation that follows a capture are the first cell's. Any other charge takes the change of the nearest one that was repeated without a trapped carrier. Counting from the valence-band top, the first cell alone gave (+1/0) at 0.38 eV; (0/−1) at 0.46 eV. A still larger cell might move (+1/0) by up to as much again, either way.", "At a charge of −1, it has 1 S at 1.69 Å and 1 Hf at 2.01 Å, and one S atom has moved 0.9 Å away from it. At a charge of 0, with one unpaired electron and 51% of the atoms' spin on one S, it has 1 S at 1.67 Å, and one S atom has moved 1.0 Å away from it. At a charge of +1, it has 1 S at 1.64 Å, and one S atom has moved 1.2 Å away from it, and two S have formed a bond of 2.52 Å.", "From its element at 0 K, whatever else that would form, it costs 1.03 eV less.", "At a charge of 0 the defect can capture an electron from the conduction-band bottom, which frees 1.47 eV. Its luminescence isn't settled, since in one parabola the forces would account for under half of the relaxation within the cell (as where a bond forms or breaks, or more rarely where one k-point sets the two states' unlike orientations apart in energy). The atoms then move, by 6.9 amu^½ Å in mass-weighted distance. Any error in HSE06's gap passes into these energies. The two charges' structures weren't found in matching places and orientations, and copies that are alike in the crystal can differ in energy in this supercell at its one k-point. So the final state was relaxed again from its copy nearest the initial structure, and ended 0.13 eV higher.", "With the Fermi level at the valence-band top, the formation energy is 6.93 eV at a charge of −2 and 8.00 eV at −3. By these runs those charges are never stable, and in a larger cell the defect may not keep them.", "N₂ is taken as no richer than at 1000 K and 1 bar, and all else is at 0 K.", "The level (+1/0) lies inside r²SCAN's own valence band, and would leave the gap if it moved with that edge to HSE06's. The charge 0 is stable by only 0.09 eV, which is within this method's error, so it may not be stable at all.", "The chemical potentials rest on energies at 0 K in r²SCAN+rVV10, by our DFT code, of the elements, the host and any competing phases, each relaxed within its symmetry and searched for lower magnetic states in small cells. Those phases were picked from lists of known and predicted crystals by earlier calculations and learned potentials' estimates, so one may have been missed. Unmeasured cells that seem to be only the host with a little of the guest weren't counted."], "on HSE06": ["Our DFT code then relaxed the perfect cell and six of the defect's structures in HSE06, on the same lattice but without dispersion forces. The perfect cell's atoms moved by up to 0.01 Å, which gained 0.01 eV, and the defect's structures were given the same moves beforehand. The valence-band top and the gap of 1.86 eV are HSE06's by our DFT code for the crystal's own cell, whose atoms were relaxed likewise, but on a k-mesh and with its symmetry kept. That widened the gap by 0.01 eV.", "At each structure's end our DFT code searched for a lower electronic state, with the net spin free. The atoms were held in that search, so it can miss a state that is lower only once they have moved. For the states that count it found none more than 0.03 eV lower.", "With r²SCAN+rVV10, VASP also relaxed the states that are stable or nearly so in a larger supercell, of 108 atoms whose images lie 13.9 Å apart, and corrected them likewise. That changed their energies by +0.19 eV at +1, +0.02 eV at 0 and −0.05 eV at −1. In that cell they and the perfect crystal were last relaxed with four k-points in place of one, which by itself changed their energies by up to 0.02 eV, except that a state with a trapped or a widely spread carrier kept one, and takes that change from a state without it. HSE06 wasn't run in that cell, and its energies at those charges are given the same changes. A still larger cell might move a level by up to as much again, either way. Any other charge takes the change of the nearest one that was repeated without a trapped carrier. Where its own hole is spread and not trapped, that state takes the change of the one without it.", "As the Fermi level rises through the gap, the defect's charge goes from +1 to 0, then −1. (+1/0) lies 0.21 eV above the valence-band top and 1.65 eV below the conduction-band bottom. (0/−1) lies 0.35 eV above the valence-band top and 1.52 eV below the conduction-band bottom.", "Counting from the valence-band top, the study from r²SCAN+rVV10's energies, in HSE06's gap of 1.85 eV on r²SCAN's structure, has (+1/0) at 0.21 eV; (0/−1) at 0.38 eV.", "At a charge of −1, it has 1 S at 1.69 Å and 1 Hf at 2.01 Å, and one S atom has moved 0.9 Å away from it. At a charge of 0, with one unpaired electron and 57% of the atoms' spin on one S, it has 1 S at 1.65 Å, and one S atom has moved 0.9 Å away from it. At a charge of +1, it has 1 S at 1.62 Å, and one S atom has moved 1.2 Å away from it, and two S have formed a bond of 2.41 Å.", "The defect's own relaxation in HSE06 gained 0.06 eV at +1, 0.04 eV at 0, 0.02 eV at −1, 0.03 eV at −2 and 0.03 eV at −3.", "At a charge of 0 the defect can capture an electron from the conduction-band bottom, which frees 1.52 eV. Its luminescence isn't settled, since in one parabola the forces would account for under half of the relaxation within the cell (as where a bond forms or breaks, or more rarely where one k-point sets the two states' unlike orientations apart in energy). The atoms then move, by 7.2 amu^½ Å in mass-weighted distance. Any error in HSE06's gap passes into these energies. The two charges' structures weren't found in matching places and orientations, and copies that are alike in the crystal can differ in energy in this supercell at its one k-point. So the final state was relaxed again from its copy nearest the initial structure, and ended 0.13 eV higher.", "The charge 0 is stable by only 0.07 eV, which is within this method's error, so it may not be stable at all.", "The search can miss holes that are trapped on separate anions, and the hybrid was given a further start for them only where its notes say so, on one choice of atoms. So a state with several holes may lie lower than any here, by some tenths of an eV or more, which would move or add levels on the valence band's side."], "on DD-RSH-CAM": ["Our DFT code then relaxed the perfect cell and six of the defect's structures in DD-RSH-CAM, on the same lattice but without dispersion forces. The perfect cell's atoms moved by up to 0.01 Å, which gained 0.02 eV, and the defect's structures were given the same moves beforehand. The valence-band top and the gap of 2.07 eV are DD-RSH-CAM's by our DFT code for the crystal's own cell, whose atoms were relaxed likewise, but on a k-mesh and with its symmetry kept. That hardly changed the gap. DD-RSH-CAM's share of exact exchange falls from 100% at short range to 13% at long range, which is the inverse of the crystal's electronic permittivity, and is half way between at 0.4 Å. Where a band edge is made of d levels whose shell isn't full, DD-RSH-CAM's gap can be far too wide: by 1 to 3 eV in the monoxides from MnO to NiO (Liu et al., 2020, J. Phys.: Condens. Matter 32, 015502). In our tests it is 0.7 eV too wide in TiO₂, whose shell is empty, and in LiCoO₂, whose cobalt has no moment, it is 6.5 eV where HSE06 gives 4.2.", "At each structure's end our DFT code searched for a lower electronic state, with the net spin free. The atoms were held in that search, so it can miss a state that is lower only once they have moved. For the states that count it found none more than 0.03 eV lower.", "With r²SCAN+rVV10, VASP also relaxed the states that are stable or nearly so in a larger supercell, of 108 atoms whose images lie 13.9 Å apart, and corrected them likewise. That changed their energies by +0.19 eV at +1, +0.02 eV at 0 and −0.05 eV at −1. In that cell they and the perfect crystal were last relaxed with four k-points in place of one, which by itself changed their energies by up to 0.02 eV, except that a state with a trapped or a widely spread carrier kept one, and takes that change from a state without it. DD-RSH-CAM wasn't run in that cell, and its energies at those charges are given the same changes. A still larger cell might move a level by up to as much again, either way. Any other charge takes the change of the nearest one that was repeated without a trapped carrier. Where its own hole is spread and not trapped, that state takes the change of the one without it.", "As the Fermi level rises through the gap, the defect's charge goes from +1 to 0, then −1. (+1/0) lies 0.32 eV above the valence-band top and 1.74 eV below the conduction-band bottom. (0/−1) lies 0.49 eV above the valence-band top and 1.57 eV below the conduction-band bottom.", "Counting from the valence-band top, the study from r²SCAN+rVV10's energies, in HSE06's gap of 1.9 eV, has (+1/0) at 0.21 eV; (0/−1) at 0.38 eV. That puts (+1/0) 1.64 eV and (0/−1) 1.47 eV below HSE06's conduction-band bottom.", "At a charge of −1, it has 1 S at 1.68 Å and 1 Hf at 2.01 Å, and one S atom has moved 0.9 Å away from it. At a charge of 0, with one unpaired electron and 57% of the atoms' spin on one S, it has 1 S at 1.64 Å, and one S atom has moved 0.9 Å away from it. At a charge of +1, it has 1 S at 1.60 Å, and one S atom has moved 1.2 Å away from it, and two S have formed a bond of 2.39 Å.", "The defect's own relaxation in DD-RSH-CAM gained 0.07 eV at +1, 0.04 eV at 0, 0.02 eV at −1, 0.02 eV at −2 and 0.03 eV at −3.", "At a charge of 0 the defect can capture an electron from the conduction-band bottom, which frees 1.57 eV. Its luminescence isn't settled, since in one parabola the forces would account for under half of the relaxation within the cell (as where a bond forms or breaks, or more rarely where one k-point sets the two states' unlike orientations apart in energy). The atoms then move, by 7.3 amu^½ Å in mass-weighted distance. Any error in DD-RSH-CAM's gap passes into these energies. The two charges' structures weren't found in matching places and orientations, and copies that are alike in the crystal can differ in energy in this supercell at its one k-point. So the final state was relaxed again from its copy nearest the initial structure, and ended 0.13 eV higher.", "The charge 0 is stable by only 0.08 eV, which is within this method's error, so it may not be stable at all.", "The search can miss holes that are trapped on separate anions, and the hybrid was given a further start for them only where its notes say so, on one choice of atoms. So a state with several holes may lie lower than any here, by some tenths of an eV or more, which would move or add levels on the valence band's side."]}, "run_times": ["HSE06 single point, with a search for lower states, in our DFT code, 2 runs (54 to 55 atoms): 591 to 810 s each on 8 vCPUs (Intel Xeon).", "HSE06 relaxation, with a search for lower states, in our DFT code, 8 runs (54 to 55 atoms): 321 to 5,411 s each on 8 vCPUs (AMD EPYC, Intel Xeon).", "HSE06 band edges of the host in our DFT code, 2 runs (3 atoms): 17 to 20 s each on 16 vCPUs (Intel Xeon).", "HSE06 relaxation of the host's own cell in our DFT code (3 atoms): 13 s on 8 vCPUs (Intel Xeon).", "DD-RSH-CAM single point, with a search for lower states, in our DFT code, 2 runs (54 to 55 atoms): 1,148 to 1,558 s each on 8 vCPUs (Intel Xeon).", "DD-RSH-CAM relaxation, with a search for lower states, in our DFT code, 8 runs (54 to 55 atoms): 950 to 5,327 s each on 8 vCPUs (Intel Xeon).", "DD-RSH-CAM band edges of the host in our DFT code, 2 runs (3 atoms): 28 to 35 s each on 16 vCPUs (Intel Xeon).", "DD-RSH-CAM relaxation of the host's own cell in our DFT code (3 atoms): 11 s on 8 vCPUs (AMD EPYC).", "HSE06 single point of a reference in our DFT code (2 atoms): 8 s on 8 vCPUs (AMD EPYC).", "r²SCAN+rVV10 single point, with a search for lower states, in our DFT code, 4 runs (54 to 55 atoms): 55 to 279 s each on 8 vCPUs (AMD EPYC, Intel Xeon).", "r²SCAN+rVV10 single point of a reference in our DFT code (2 atoms): 3 s on 8 vCPUs (AMD EPYC).", "G₀W₀ of the host in our DFT code (3 atoms): 50 s on 16 vCPUs (Intel Xeon).", "G₀W₀ of a doped supercell in our DFT code, 2 runs (55 atoms): 151 to 166 s each on 16 vCPUs (Intel Xeon)."]}